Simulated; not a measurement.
{"formula": "Ni7Ir", "space_group": "Fm-3m", "property": "magnetic ground state among collinear orders", "method": {"name": "r²SCAN", "program": "dft", "known_error": "On metals of V to Ni other than oxides and halides in our tests, it told rightly whether a magnet has a net moment or is an antiferromagnet in 82 of 96, made strong magnets' net moments 14% too large on average, and gave moments to 13 of 22 that have no magnetic order. Its competing phases and elements may have used one too. Put on one zero, their energies agreed within 0.13 meV per atom in nine of ten, but about one magnetic run in fifty ended in another state."}, "notes": ["The moments are spins alone, and a site's is that within a sphere whose radius is about 0.4 of its atom's shortest bond.", "A label such as Ni1 counts that element's sites, in the structure's order.", "The values with spin–orbit coupling rest on a further run, with no atom moved and the spins started along c. All the others leave it out.", "Moments that are too large can reverse the polarisation's sign, as they do in iron.", "In our tests r²SCAN made most magnetic metals' net moments too large, a few by over half. A weak moment can be several times too large, and even a large one may not be real."], "caution": "Some of these results are doubtful; see the notes after them.", "structure": {"cell": {"a": 7.093}, "sites": [["Ni", "4a", 0, 0, 0], ["Ni", "24d", 0, 0.25, 0.25], ["Ir", "4b", 0.5, 0.5, 0.5]], "relaxed_in": "r²SCAN", "starting_structure": "a calculated one from the Alexandria database"}, "values": {"magnetic_order": "ferromagnetic", "kind_of_order_is_decided_in_this_method": true, "net_moment_μB_per_formula_unit": 6.08, "magnetisation_T": 0.79, "site_moments_μB": {"Ni1": 0.94, "Ni2": 0.82, "Ir": 0.62}, "spin_polarisation_at_fermi_level_percent": -72, "with_spin_orbit": {"sizes_of_spin_moments_μB": {"Ni": {"from": 0.83, "to": 0.93}, "Ir": 0.62}, "net_spin_moment_μB_per_formula_unit": 6.07}, "without_it_on_the_same_k_points": {"sizes_of_spin_moments_μB": {"Ni": 0.86, "Ir": 0.65}, "net_spin_moment_μB_per_formula_unit": 6.21}, "list_of_orders": [{"order": "parallel spins", "energy_meV_per_magnetic_atom": 0}, {"order": "spins opposed in 1/4 of the Ni1–Ni2 pairs at 2.51 Å (0.6 to 0.9 μB on Ni and 0.2 μB on Ir)", "energy_meV_per_magnetic_atom": 50}, {"order": "spins opposed in 1/3 of the Ni1–Ni2 pairs at 2.51 Å (0.3 to 0.9 μB on Ni and 0.1 μB on Ir)", "energy_meV_per_magnetic_atom": 72}, {"order": "no moments", "energy_meV_per_magnetic_atom": 87}]}, "ground_state": {"method": "r²SCAN", "program": "dft", "energy_above_hull_meV_per_atom": 16}, "notes_on_the_results": {"notes": ["By their coarse meshes of k-points, the list's energies can be several meV off.", "The polarisation is averaged over about 0.1 eV, and is negative since it favours the minority spin.", "This is the lowest state found from 11 collinear starts. The list's distances and energies, per Ni or Ir atom, are from rougher runs with fewer k-points, on the structure relaxed from parallel spins. With the two compared states relaxed and with the full k-points, the best other state lies 47 meV per Ni or Ir atom higher."]}}